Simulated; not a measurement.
{"formula": "Bi2ZnZrO6", "space_group": "R3", "property": "Seebeck coefficient against doping and temperature", "of": {"carriers": "holes"}, "method": {"name": "Boltzmann equation at a constant relaxation time, on r²SCAN's bands with spin–orbit coupling", "program": "The DFT code and BoltzTraP2 26.3.1", "known_error": "In our only tests with gaps over 1 eV in r²SCAN, on three oxides and TiCoSb, whose gaps reach 2.2 eV, it fell short of all 14 measured coefficients, typically by a third."}, "notes": ["BoltzTraP2 interpolated the bands from 367 k-points that symmetry leaves distinct, and misses further points near the edges by about 1 meV.", "Each mass is that of one parabolic band with as many holes and the same conductivity or Seebeck coefficient.", "The values without an axis are for grains of all orientations side by side.", "While one sign of carrier conducts, the coefficient depends on how the relaxation time changes with energy, and not on its length. The second set of values has scattering in proportion to the density of states, which in doped crystals missed measurements by more, nearly always falling short, and sometimes had the wrong sign.", "Doping only moves the Fermi level in the static crystal's bands, which is crude at 10²¹ per cm³. Phonon drag and polarons are left out, and whether the crystal can be so doped or so heated isn't calculated.", "The remaining notes are on the crystal's structure and ground state.", "With spin–orbit coupling a gap in r²SCAN is usually too narrow, so it needn't be nearer the real one than the gap without."], "caution": "Some of these results are doubtful; see the notes after them.", "values": {"net_doping_per_cm3": [1e+18, 1e+19, 1e+20, 1e+21], "seebeck_coefficient_microvolt_per_K": {"300 K": [769, 570, 373, 180], "600 K": [822, 624, 425, 226], "900 K": [844, 646, 447, 248]}, "seebeck_coefficient_with_scattering_by_density_of_states_microvolt_per_K": {"300 K": [717, 519, 324, 150], "600 K": [807, 609, 411, 218], "900 K": [846, 647, 449, 252]}, "seebeck_coefficient_by_axis_microvolt_per_K": {"a": {"300 K": [769, 571, 373, 180], "600 K": [820, 621, 423, 223], "900 K": [840, 641, 443, 242]}, "c": {"300 K": [765, 567, 370, 179], "600 K": [844, 646, 448, 253], "900 K": [882, 684, 486, 288]}}, "conductivity_over_relaxation_time_1e18_per_ohm_m_s": {"300 K": [0.012, 0.12, 1.2, 11], "600 K": [0.009, 0.09, 0.89, 8.5], "900 K": [0.0072, 0.072, 0.72, 6.9]}, "conductivity_over_relaxation_time_by_axis_1e18_per_ohm_m_s": {"a": {"300 K": [0.016, 0.16, 1.6, 15], "600 K": [0.012, 0.12, 1.2, 11], "900 K": [0.0096, 0.096, 0.95, 9.1]}, "c": {"300 K": [0.0032, 0.032, 0.32, 2.9], "600 K": [0.0026, 0.026, 0.26, 2.5], "900 K": [0.0024, 0.024, 0.24, 2.4]}}, "fermi_level_below_the_valence_band_top_eV": {"300 K": [-0.17, -0.11, -0.05, 0.02], "600 K": [-0.39, -0.28, -0.16, -0.03], "900 K": [-0.63, -0.45, -0.27, -0.09]}, "conductivity_mass_in_electron_masses": {"300 K": [2.4, 2.4, 2.4, 2.6], "600 K": [3.1, 3.1, 3.2, 3.3], "900 K": [3.9, 3.9, 3.9, 4.1]}, "seebeck_mass_in_electron_masses": {"300 K": [8.4, 8.4, 8.4, 8.1], "600 K": [6.4, 6.4, 6.3, 6.0], "900 K": [5.0, 5.0, 5.0, 4.8]}, "highest_power_factor_over_relaxation_time_1e10_W_per_m_K2_s": {"300 K": 36, "600 K": 44, "900 K": 42}, "doping_at_that_power_factor_per_cm3": {"300 K": 1e+21, "600 K": 1e+21, "900 K": 1e+21}, "seebeck_coefficient_at_that_power_factor_microvolt_per_K": {"300 K": 180, "600 K": 226, "900 K": 248}, "gap_of_these_bands_eV": 3.03}, "structure": {"cell": {"a": 5.761, "c": 14.417}, "sites": [["Bi", "3a", 0, 0, 0], ["Bi", "3a", 0, 0, 0.4999], ["Zn", "3a", 0, 0, 0.2215], ["Zr", "3a", 0, 0, 0.7154], ["O", "9b", 0.0991, 0.3549, 0.7763], ["O", "9b", 0.0974, 0.7345, 0.2766]], "relaxed_in": "r²SCAN", "starting_structure": "a calculated one from the Alexandria database"}, "ground_state": {"method": "r²SCAN", "program": "dft", "energy_above_hull_meV_per_atom": 74, "magnetic_order": "none"}, "notes_on_the_results": {"notes": ["The bands have a gap of 3.03 eV, against a gap of 3.47 eV without spin–orbit coupling.", "Within 0.3 eV of their top, the valence bands have maxima at a point near k = (0.13, 0.19, 0.8) (6 valleys), at the zone-boundary point k = (0, 0, 1.5) (one valley, 0.06 eV lower) and at a point near k = (0.01, 0.15, 1.5) (one valley, 0.13 eV lower). Here k is in the reciprocal axes of the conventional cell. Valleys with a barrier of under 15 meV between them count as one.", "The highest power factor is sought among the dopings of 10¹⁷ to 10²¹ per cm³ that give the coefficient the carriers' own sign, and leave the Fermi level within 0.5 eV of the gap. At 300, 600 and 900 K it is still rising at one of those limits.", "The remaining notes are on the crystal's structure and ground state.", "Without spin–orbit coupling, a wide gap in r²SCAN of an oxide of Bi is typically within about 10% of the measured edge of absorption."]}, "run_times": {"this_property": ["r²SCAN+SOC single point with band energies, 3 runs (10 atoms, 4×4×4 k-mesh): from 14 s (bands at 60 k-points) to 57 s (bands at 304 k-points) on 16 vCPUs (Intel Xeon), summing to 86 s.", "BoltzTraP2, band interpolation and Boltzmann transport (10 atoms, 16 bands, 367 irreducible k-points): 5 s on 4 vCPUs (AMD EPYC).", "BoltzTraP2, band interpolation and search for valleys (10 atoms, 16 bands, 367 irreducible k-points): 3 s on 4 vCPUs (AMD EPYC).", "Together these used 23 vCPU-minutes."]}}